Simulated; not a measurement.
{"formula": "Sc2CoRu", "space_group": "P4/mmm", "property": "relaxed structure and formation energy", "method": {"name": "r²SCAN", "program": "dft", "known_error": "On magnetic metals in our tests, it missed measured formation enthalpies by 0.08 eV per atom and volumes by 2% on average. Its competing phases and elements may have used any of our builds. Put on one zero, their energies agreed within 0.13 meV per atom in nine of ten, but about one magnetic run in fifty ended in another state."}, "notes": ["A learned potential took the relaxation's first steps, and DFT finished it. No distortion of lower symmetry was looked for, except any that an order of spins or orbitals brings, so the crystal may be unstable against one.", "The hull is built from a list of measured and predicted phases of these elements, in the same method. Most of those were relaxed by a learned potential and then loosely by DFT, which in a few left the potential's cell as it was.", "In our tests the cohesive energies of 22 transition metals missed by 0.4 eV per atom on average, and a compound carries its elements' errors in proportion.", "The states at the Fermi level are averaged over about 0.1 eV.", "The formation energy is relative to hcp Sc (ferromagnetic in r²SCAN, unlike the real metal; the moments lower that metal by about 40 meV per Sc atom), ferromagnetic fcc Co (lower in r²SCAN than its usual form) and hcp Ru.", "r²SCAN puts the magnetic metals Cr, Fe and Co too low in energy beside many of their compounds, so one that has been made can seem unstable, most of all where that element is among its competing phases. In our tests, the formation energies of CoSb, Co₂P, Zr₂Co, HfCo₂, FeGe, FeSi and Cr₃Si lay about 0.1 to 0.2 eV per atom above measured ones, but those of Pt's alloys with Cr or Fe (CrPt₃, FePt, FePt₃ and Fe₃Pt) lay about as far below.", "r²SCAN can give a metal moments that are too large, or that the real one lacks, and can choose the wrong order."], "values": {"formation_energy_eV_per_atom": -0.441, "energy_above_hull_meV_per_atom": 14, "cohesive_energy_eV_per_atom": 5.21, "band_gap_eV": 0.0, "states_at_fermi_level_per_eV_per_atom": 0.51, "unenhanced_sommerfeld_coefficient_mJ_per_K2_per_mol_of_atoms": 1.21, "density_g_per_cm3": 6.49, "volume_Å3_per_atom": 15.98, "magnetic_order": "antiferromagnetic", "kind_of_order_is_decided_in_this_method": true, "net_moment_μB_per_formula_unit": 0.0, "dimensions_of_bonding": 3, "is_polar": false, "nearest_neighbours_Å": {"Sc–Co": 2.75, "Sc–Ru": 2.75}, "neighbours": {"Sc": "4 Co at 2.75 Å, 4 Ru at 2.75 Å and 6 Sc (1 at 3.13, 1 at 3.15 and 4 at 3.19 Å)", "Co": "8 Sc at 2.75 Å, 2 Ru at 3.14 Å and 4 Co at 3.19 Å", "Ru": "8 Sc at 2.75 Å, 2 Co at 3.14 Å and 4 Ru at 3.19 Å"}, "lowest_mixture_of_other_formulas": [{"formula": "Sc3Ru2", "space_group": "I4/mmm", "share_of_atoms": 0.625, "formation_energy_eV_per_atom": -0.564, "structure_is_by_analogy": true}, {"formula": "ScCo2", "space_group": "Fd-3m", "share_of_atoms": 0.375, "formation_energy_eV_per_atom": -0.275, "structure_is_from": "the Materials Project"}], "energy_above_that_mixture_meV_per_atom": 14}, "structure": {"cell": {"a": 3.192, "c": 6.274}, "sites": [["Sc", "2g", 0, 0, 0.2492], ["Co", "1c", 0.5, 0.5, 0], ["Ru", "1d", 0.5, 0.5, 0.5]], "relaxed_in": "r²SCAN", "before_relaxation": {"source": "a calculated one from the Open Quantum Materials Database", "space_group": "P4/mmm", "cell": {"a": 3.17, "c": 6.298}, "sites": [["Sc", "2g", 0, 0, 0.247], ["Co", "1c", 0.5, 0.5, 0], ["Ru", "1d", 0.5, 0.5, 0.5]]}}, "notes_on_the_results": {"notes": ["Another structure of this formula, one from the Materials Project in space group Fm-3m, lies 10 meV per atom above the crystal."]}, "run_times": {"relaxation_and_ground_state": ["The learned potential PET-OMat, first guess at the structure, which DFT may not use (4 atoms): 8 s on 4 vCPUs (Intel Xeon).", "r²SCAN single point, 9 runs: from 6 s (4 atoms, 486 k-points, light settings) to 30 s (8 atoms, 256 k-points, spin-polarised, light settings) on 4 vCPUs (Intel Xeon), summing to 2.4 min.", "r²SCAN single point (8 atoms, 1,734 k-points, spin-polarised): 29 s on 16 vCPUs (Intel Xeon).", "r²SCAN relaxation (4 atoms, 576 k-points, spin-polarised, 6 steps): 27 s on 4 vCPUs (Intel Xeon).", "r²SCAN relaxation, 3 runs (spin-polarised, 5 steps): from 16 s (8 atoms, 288 k-points) to 40 s (4 atoms, 3,468 k-points) on 16 vCPUs (Intel Xeon), summing to 74 s.", "r²SCAN single point with band energies (8 atoms, 1,734 k-points, bands at 198 k-points, spin-polarised): 32 s on 16 vCPUs (Intel Xeon).", "Together these used 48 vCPU-minutes."]}}